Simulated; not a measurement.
{"formula": "Ti2W4Al3C3", "space_group": "C2/c", "property": "Bader charges", "method": {"name": "r²SCAN, with Bader's analysis of the density", "program": "our DFT code", "known_error": "In our tests on over 100 crystals, our DFT code's and VASP's mean charges of an element differed by 0.01 e in the median, and by about 0.3 e at most, in perchlorates, where our DFT code's match a calculation with all the electrons."}, "notes": ["A Bader charge is not an oxidation state: in a salt it's usually smaller, and in an alloy it also counts how the atoms share the space.", "Our own script averages the atoms' charges, and gives any maximum of the density on a bond between two like atoms of a non-metal or metalloid to those atoms.", "Electrons between the atoms, as in an electride, count as an atom's unless the density has a maximum there.", "The values leave out spin–orbit coupling."], "structure": {"cell": {"a": 8.991, "b": 5.2, "c": 13.917, "beta": 102.45}, "sites": [["Ti", "8f", 0.053, 0.0834, 0.908], ["W", "8f", 0.1117, 0.4158, 0.0871], ["W", "8f", 0.2218, 0.4171, 0.4129], ["Al", "4e", 0, 0.5654, 0.25], ["Al", "8f", 0.1756, 0.092, 0.2501], ["C", "4c", 0.25, 0.25, 0], ["C", "8f", 0.082, 0.2455, 0.5]], "relaxed_in": "r²SCAN", "starting_structure": "a calculated one from the Open Quantum Materials Database"}, "values": {"mean_charges_e": {"Ti": 1.43, "W": 0.19, "Al": 0.51, "C": -1.71}, "mean_basin_volumes_Å3": {"Ti": 9.4, "W": 17.7, "Al": 13.3, "C": 9.8}}, "ground_state": {"method": "r²SCAN", "program": "our DFT code", "energy_above_hull_meV_per_atom": 90, "magnetic_order": "none"}, "run_times": {"this_property": ["Our DFT code, r²SCAN single point with Bader charges (24 atoms, 300 k-points): 43 s on 16 vCPUs (Intel Xeon)."]}}